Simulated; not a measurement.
{"formula": "CoO2", "space_group": "C2/m", "property": "magnetic ground state among collinear orders", "method": {"name": "r²SCAN+U+rVV10 (U = 2.3 eV on Co)", "program": "dft", "known_error": "On oxides and halides with a U in our tests, it told rightly whether a magnet has a net moment or is an antiferromagnet in 158 of 184, missed measured ordered moments by 0.3 μB on average, and gave an order to 10 of 11 that really have none. Its competing phases and elements may have used any of our builds. Put on one zero, their energies agreed within 0.13 meV per atom in nine of ten, but about one magnetic run in fifty ended in another state."}, "notes": ["The moments are spins alone, and a site's is that within a sphere whose radius is about 0.4 of its atom's shortest bond.", "In our tests on oxides, the gap in r²SCAN with a U missed measured ones by 0.5 eV on average, and was about as often too wide as too narrow."], "caution": "Some of these results are doubtful; see the notes after them.", "values": {"magnetic_order": "antiferromagnetic", "kind_of_order_is_decided_in_this_method": true, "net_moment_μB_per_formula_unit": 0.0, "site_moments_μB": {"Co": [1.04, -1.04]}, "list_of_orders": [{"order": "the ground state's order (spins opposed in 2/3 of the Co–Co pairs at 2.81 Å and 1/3 at 4.67 Å)", "energy_meV_per_magnetic_atom": -16.6}, {"order": "spins opposed in 2/3 of the Co–Co pairs at 2.81 Å and half at 4.67 Å", "energy_meV_per_magnetic_atom": -16.2}, {"order": "spins opposed in 2/3 of the Co–Co pairs at 2.81 Å and 2/3 at 4.67 Å", "energy_meV_per_magnetic_atom": -15.9}, {"order": "parallel spins", "energy_meV_per_magnetic_atom": 0}]}, "structure": {"cell": {"a": 4.895, "b": 2.783, "c": 4.68, "beta": 111.01}, "sites": [["Co", "2a", 0, 0, 0], ["O", "4i", 0.2597, 0, 0.7871]], "relaxed_in": "r²SCAN+U+rVV10 (U = 2.3 eV on Co)", "starting_structure": "a calculated one from the Materials Project"}, "ground_state": {"method": "r²SCAN+U+rVV10", "program": "dft", "energy_above_hull_meV_per_atom": 200}, "notes_on_the_results": {"notes": ["By their coarse meshes of k-points, the list's energies can be several meV off.", "The crystal's structure is within 0.1 Å of space group R-3m.", "The crystal's relaxation began in space group P-1 with 12 atoms in the primitive cell, and ended within 0.03 Å of the higher symmetry of space group C2/m.", "Another structure of this formula, one from our own calculations in space group Pnnm, lies 85 meV per atom below the crystal.", "Another structure of this formula, in space group C2/m, lies 52 meV per atom below the crystal.", "Spins are parallel out to 2.78 Å, and opposed in all of the Co–Co pairs at 2.82 Å.", "This is the lowest state found from 18 collinear starts. The list's distances and energies, per Co, are from rougher runs with fewer k-points, on the structure relaxed from parallel spins. With the two compared states relaxed and with the full k-points, this state lies 19.2 meV per Co below parallel spins. The list leaves out further states, from +0.2 up.", "The electrons with a U may settle in several states, and this is the lowest that a search found in this cell. A run that starts from free atoms' orbitals, with high parallel spins, ends instead in a metal with moments of 2.4 μB. That lies 289 meV per atom above the lowest state that a search of the orbitals finds, with both on a starting guess that a learned potential had relaxed and DFT hadn't."]}}